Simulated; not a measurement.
{"film": "amorphous In–Ga–Zn oxide (In:Ga:Zn = 2:3:1)", "defect": "one H in an oxygen vacancy", "method": "Plane-wave PAW DFT in VASP 6.6.1, with the potentials In_d, Ga_d_GW, Zn, O and H, at 450 eV, in a periodic amorphous cell of about 72 metal atoms, made self-consistent at the one k-point (¼, ¼, ¼). Each run begins with a rough one in PBEsol, which in a charged cell gives a BRMIX warning, as it starts from neutral atoms. Every run is a single point at a structure that r²SCAN relaxed in our DFT code, in a cell that a learned potential had quenched. A defect's structure is a minimum from a search about one site. It needn't be the lowest there, nor its charge the stable one. The cell has one defect for about 100 O, and a uniform background cancels any charge. Its O are matched to the perfect film's by the least movement, which also names any vacant site, and a distance from the defect is from the nearest of that site and its H. r²SCAN and LAK are meta-GGAs, and HSE06 is a screened hybrid. A quadrupole coupling, as NMR sees it, is C_Q = eQV_zz/h, where V_zz is the largest principal value in size of the electric field gradient at the nucleus, with the atoms at rest and no spin. η is that tensor's asymmetry, from 0 to 1, and near 1 the sign of C_Q means little. Q is 2.85783 for ²H, −25.58 for ¹⁷O, 772 for ¹¹⁵In, 107 for ⁷¹Ga and 122 for ⁶⁷Zn, in mb (Pyykkö, Mol. Phys. 116, 1328, 2018), the last good to 8%. The cores are frozen, so their polarisation is left out. The atoms described are any H, any hydroxyl's O, the nearest metal to any H on metal and, where electrons are trapped, the nearby metal or pair of metals whose spheres gain most s electrons in r²SCAN. Beside an H, those must also match the metals that hold the electrons in our DFT code. If that leaves no O or no metal, the most changed one is added, which is that within 4 Å whose 1s level the defect moves most, up or down. In, Ga and Zn count as bonded to O within 2.65, 2.35 and 2.5 Å, and to H within 2.45, 2.2 and 2.25, and H to O within 1.3.", "film's_making": "The film is modelled by 8 cubic, periodic and stoichiometric cells of 174 atoms, with no surface and no hydrogen of their own. A learned potential cooled each from a melt, at 10 K/ps from 1,900 to 700 K, at no pressure. r²SCAN relaxed the cells to zero pressure, though a cube keeps a shear stress of about 1 GPa, and aged them: it put a vacancy (neutral, and +2) or a proton at each O, or a hydride beside each metal atom, relaxed, undid that and relaxed again, and kept any form that was over 0.04 eV lower with no O–O or metal–metal bond. A wider search can still find lower ones. A sputtered or ALD film isn't made so, and its structure may differ.", "known_errors": "Against PySCF's r²SCAN with all electrons in 11 small molecules, the gradients at In, Ga and Zn were on average 10 to 12% too small with the usual potentials, and 2 to 4% with semicore ones, which free the next s and p shells. With either they were about 4% too small at O, and 3% too large at H. In four cells of amorphous InGaZnO₄, semicore potentials raised In's by 10%, Ga's by 9% and Zn's by 4%. No value here is corrected for that. In five defects' cells with the usual potentials, a cutoff of 600 eV or four k-points moved an element's in r²SCAN by under 1% on average. No larger cell was tried, and no second code has repeated a film.", "lab_check": "Against seven measured couplings of Zn, Ga and O in crystalline oxides and hydroxides, r²SCAN's median miss was 20%, which misses our bar of 15%, LAK's 20% and HSE06's 18%. r²SCAN's were 20 to 26% too small at three Ga, 43% at the one Zn, and up to 17% too large at three O. With semicore potentials, which we tried afterwards, its median miss was 18%. We found none at In or H, or in a film.", "series": "Quadrupole couplings: single H atoms in oxygen vacancies in amorphous In–Ga–Zn oxide (In:Ga:Zn = 2:3:1)", "cell": {"name": "cell 5, site 104", "atoms_with_no_defect": "In24 Ga36 Zn12 O102", "side_Å": 12.95, "film's_density_g/cm³": 5.81}, "charge": "−1", "hydrogen_is": "H on metal", "metals_about_the_vacant_site_in_the_perfect_film": "In2Ga2", "atoms_within_4_Å_of_the_defect_or_described_below,_by_their_numbers_in_this_cell,_xyz_in_Å": "the vacant site: -0.26 3.32 2.55; H 173: 0.00 0.00 0.00; In 5: -1.28 2.21 2.94; Ga 48: 1.29 1.09 0.18; Zn 65: 0.09 4.16 1.05; Ga 45: -1.12 -1.41 0.02; O 137: -0.21 2.11 1.04; Ga 47: -1.02 4.69 3.71; O 108: 2.32 -0.31 -0.74; O 126: -0.52 5.77 2.29; O 172: 0.41 -2.52 0.25; O 119: -0.78 -1.60 -1.92; O 146: -2.63 -0.14 -0.38; In 6: -1.97 1.92 -0.36; O 95: 0.19 4.28 5.13; O 118: -1.72 -1.24 1.86; O 169: -0.05 0.68 3.75; In 1: 1.36 -2.04 -1.62; Ga 32: 1.67 0.96 3.34; O 87: -1.11 1.79 -2.37; O 131: 2.36 1.26 1.69; O 140: -1.08 3.94 -0.50; O 96: 1.84 2.55 -0.84; O 105: -3.03 1.75 1.69; O 81: -2.19 1.84 4.95; O 151: 1.71 5.14 0.38; O 136: 2.52 2.24 4.47; O 132: -2.50 4.93 4.88; Zn 71: 3.25 3.95 3.82; O 109: -2.58 -2.81 -0.52; O 128: 2.59 5.81 3.36; In 16: -1.56 3.39 6.27; In 7: 0.37 3.40 -2.02; In 12: -3.64 -0.49 1.54", "about_this_form": ["A wider search in r²SCAN has since found a lower form at this site and charge.", "In r²SCAN this form's highest filled level lies over the conduction edge or within 0.3 eV of it, so in a larger cell the band may take its electrons.", "Its H is bonded as at charge +1, and metals nearby trap the two further electrons. Except in Ga-rich films with no In, such forms nearly always lie over their site's form at +1 in HSE06, even with the Fermi level at the conduction edge."], "nuclei": [{"nucleus": "²H of atom 173", "is": "an H on metal", "neighbours_(and_how_many_O_each_metal_has)": "Ga at 1.69 Å (4 O), Ga at 1.80 Å (5 O); nearest O at 2.36 and 2.46 Å", "C_Q_MHz": {"r²SCAN": 0.083, "LAK": 0.086, "HSE06": 0.087}, "η": {"r²SCAN": 0.1, "LAK": 0.11, "HSE06": 0.09}}, {"nucleus": "¹⁷O of atom 137", "is": "the most changed O within 4 Å", "neighbours_(and_how_many_O_each_metal_has)": "Ga at 2.01 Å (4 O), Zn at 2.07 Å (4 O), In at 2.18 Å (4 O), In at 2.25 Å (6 O)", "from_the_defect_Å": 1.93, "in_the_perfect_film": "Ga at 1.87 Å (4 O), Ga at 2.04 Å (5 O), In at 2.26 Å (6 O), In at 2.41 Å (5 O)", "moved_from_there_Å": 1.45, "in_the_perfect_film_in_r²SCAN": {"C_Q_MHz": 2.69, "η": 0.98}, "C_Q_MHz": {"r²SCAN": 2.49, "LAK": 2.37, "HSE06": 2.54}, "η": {"r²SCAN": 0.24, "LAK": 0.23, "HSE06": 0.19}}, {"nucleus": "⁷¹Ga of atom 48", "is": "the nearest metal to an H on metal", "neighbours": "O at 1.87, 1.87, 1.97 and 2.01 Å; H at 1.69 Å; nearest metal Ga at 3.19 Å", "from_the_defect_Å": 1.69, "in_the_perfect_film": "O at 1.84, 1.84, 1.85 and 1.87 Å; nearest metal Ga at 3.21 Å", "moved_from_there_Å": 0.12, "in_the_perfect_film_in_r²SCAN": {"C_Q_MHz": -4.7, "η": 0.87}, "C_Q_MHz": {"r²SCAN": -7.8, "LAK": -7.8, "HSE06": -7.6}, "η": {"r²SCAN": 0.39, "LAK": 0.37, "HSE06": 0.42}}, {"nucleus": "¹¹⁵In of atom 5", "is": "a metal with a share of the trapped electrons", "neighbours": "O at 2.12, 2.18, 2.21 and 2.23 Å; nearest metal Ga at 2.61 Å", "from_the_defect_Å": 1.56, "in_the_perfect_film": "O at 2.05, 2.07, 2.11, 2.14 and 2.41 Å; nearest metal Ga at 3.16 Å", "moved_from_there_Å": 0.76, "s_electrons_gained_in_r²SCAN": 0.14, "in_the_perfect_film_in_r²SCAN": {"C_Q_MHz": -207, "η": 0.48}, "C_Q_MHz": {"r²SCAN": -189, "LAK": -207, "HSE06": -211}, "η": {"r²SCAN": 0.89, "LAK": 0.79, "HSE06": 0.84}}, {"nucleus": "⁷¹Ga of atom 47", "is": "a metal with a share of the trapped electrons", "neighbours": "O at 1.86, 1.90 and 1.91 Å; nearest metal In at 2.61 Å", "from_the_defect_Å": 1.95, "in_the_perfect_film": "O at 1.81, 1.88, 1.89 and 1.89 Å; nearest metal In at 2.91 Å", "moved_from_there_Å": 0.36, "s_electrons_gained_in_r²SCAN": 0.09, "in_the_perfect_film_in_r²SCAN": {"C_Q_MHz": 21.1, "η": 0.93}, "C_Q_MHz": {"r²SCAN": -14.2, "LAK": -13.3, "HSE06": -14.5}, "η": {"r²SCAN": 0.46, "LAK": 0.68, "HSE06": 0.54}}], "other_atoms_within_4_Å": {"columns": "the atom (and its neighbours), its distance from the defect in Å, C_Q in MHz in the perfect film in r²SCAN, the same here in r²SCAN, LAK and HSE06, and η here in r²SCAN", "rows": ["Zn 65 (4 O) 1.75 32.1 -15.2 -15.4 -15.6 0.36", "Ga 45 (5 O and 1 H, was 5 O) 1.80 23.9 15.7 15.8 16.6 0.47", "O 108 (InGa2) 2.46 5.93 5.48 5.06 5.71 0.20", "O 126 (Ga2Zn, was Ga2) 2.48 -4.80 5.04 4.69 5.25 0.63", "O 172 (In2Ga) 2.56 5.26 4.96 4.58 5.22 0.55", "O 119 (In3GaZn, was InGaZn) 2.62 4.06 3.01 2.76 3.13 0.50", "O 146 (In3Ga) 2.66 0.89 -1.40 -1.28 -1.51 0.39", "In 6 (6 O) 2.77 -135 181 180 190 0.29", "O 95 (InGa2Zn) 2.79 -3.23 -3.21 -2.98 -3.23 0.24", "O 118 (InGa2) 2.82 3.05 4.92 4.55 5.15 0.38", "O 169 (In2Ga) 2.91 5.26 5.08 4.70 5.32 0.55", "In 1 (6 O) 2.94 214 145 144 153 0.79", "Ga 32 (4 O) 3.15 -19.6 -22.3 -22.3 -23.4 0.43", "O 87 (In2GaZn) 3.17 -2.12 -2.54 -2.42 -2.59 0.69", "O 131 (Ga2Zn) 3.17 5.59 5.70 5.28 5.91 0.34", "O 140 (In3Zn) 3.21 -1.99 -1.50 -1.46 -1.54 0.56", "O 96 (InGaZn, was InGaZn2) 3.25 3.22 5.69 5.40 5.86 0.32", "O 105 (In3Ga) 3.30 -2.95 -1.80 -1.74 -1.86 0.80", "O 81 (In4, was In3) 3.41 4.07 2.76 2.61 2.91 0.78", "O 151 (InGaZn2) 3.45 1.98 2.88 2.69 2.93 0.30", "O 136 (GaZn3) 3.55 -2.01 -1.76 -1.63 -1.89 0.64", "O 132 (In2GaZn) 3.61 -3.65 -3.31 -3.18 -3.35 0.71", "Zn 71 (4 O) 3.79 13.5 -13.2 -13.5 -13.7 0.92", "O 109 (In2GaZn, was In2Zn) 3.85 0.90 -1.45 -1.37 -1.44 0.77", "O 128 (Ga2Zn) 3.87 6.35 6.24 5.90 6.39 0.23", "In 16 (6 O) 3.94 263 215 213 226 0.83", "In 7 (6 O) 3.97 -257 -216 -215 -229 0.74", "In 12 (6 O) 3.98 -255 -243 -241 -256 0.66"]}, "run_times": ["r²SCAN ground state, with core levels and field gradients, in VASP, 2 runs (174 atoms): 561 to 768 s each on 16 vCPUs (Intel Xeon).", "LAK ground state, with core levels and field gradients, in VASP (174 atoms): 635 s on 16 vCPUs (Intel Xeon).", "HSE06 ground state, with core levels and field gradients, in VASP (174 atoms): 3,057 s on 16 vCPUs (Intel Xeon)."]}